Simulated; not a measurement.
{"formula": "Cs2WS4", "space_group": "Pnma", "property": "effective masses", "method": {"name": "r²SCAN+rVV10 without spin–orbit coupling or phonons, as the bare bands' conductivity masses, averaged over each edge's carriers at 300 K", "program": "The DFT code and BoltzTraP2 26.3.1", "known_error": "In our tests against HSE06 with spin–orbit coupling, r²SCAN's mean masses were 8% off for the electrons of 12 semiconductors and 13% off for the holes of nine, which were mostly too light."}, "notes": ["A carrier's mass is the harmonic mean over directions.", "The distance to the next band is the least at one k-point, among the states within 0.1 eV of the edge.", "The remaining notes are on the crystal's structure and ground state.", "The gap in r²SCAN+rVV10 is typically 20 to 30% too narrow, by our tests."], "values": {"electron_mass_mₑ": 1.6, "electron_masses_by_direction_mₑ": {"along b": 1.1, "along a": 1.8, "along c": 2.4}, "electron_density_of_states_mass_mₑ": 1.5, "effective_density_of_conduction_states_at_300_K_per_cm3": 4.8e+19, "conduction_bottom_at": "Γ", "distance_to_the_next_conduction_band_eV": 0.03, "hole_mass_mₑ": 2.6, "hole_masses_by_direction_mₑ": {"along b": 1.6, "along c": 2.5, "along a": 7.6}, "hole_density_of_states_mass_mₑ": 4.0, "effective_density_of_valence_states_at_300_K_per_cm3": 2e+20, "valence_top_at": "Γ", "distance_to_the_next_valence_band_eV": 0.0}, "structure": {"cell": {"a": 10.023, "b": 7.22, "c": 12.746}, "sites": [["Cs", "4c", 0.0371, 0.25, 0.1687], ["Cs", "4c", 0.3409, 0.25, 0.8964], ["W", "4c", 0.2512, 0.25, 0.5784], ["S", "4c", 0.2085, 0.25, 0.4098], ["S", "4c", 0.4677, 0.25, 0.6066], ["S", "8d", 0.1618, 0.0034, 0.6492]], "relaxed_in": "r²SCAN+rVV10", "starting_structure": "a measured one from the Crystallography Open Database"}, "ground_state": {"method": "r²SCAN+rVV10", "program": "dft", "energy_above_hull_meV_per_atom": 0, "magnetic_order": "none"}, "run_times": {"this_property": ["r²SCAN+rVV10 single point with band energies, 6 runs (28 atoms, 12 k-points): from 21 s (bands at 18 k-points) to 88 s (bands at 320 k-points) on 16 vCPUs (AMD EPYC), summing to 5.1 min.", "r²SCAN+rVV10 single point with band energies (28 atoms, 12 k-points, bands at 1 k-point): 24 s on 4 vCPUs (AMD EPYC).", "BoltzTraP2, band interpolation and Boltzmann transport (28 atoms, 20 bands, 291 irreducible k-points): 8 s on 4 vCPUs (Intel Xeon).", "Together these used 83 vCPU-minutes."]}}